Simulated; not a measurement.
{"formula": "Sr2NF", "space_group": "Fd-3m", "property": "refractive index and optical absorption", "method": {"name": "r²SCAN by independent particles, moved to HSE06's gap, without excitons, local fields, phonons or spin–orbit coupling", "program": "dft", "known_error": "In our tests on 54 crystals with direct gaps over 1.2 eV, it missed the refractive index measured below the gap by 3% on average, while Abbe numbers were about a quarter too high, and absorption near the edge was often only half the measured."}, "notes": ["The onsets share the error of HSE06's gap. In our tests on 150 semiconductors to which it gave 1 to 4 eV, HSE06 missed the measured gap by 0.3 eV on average, and was up to about 1 eV too narrow in ionic ones.", "The remaining notes are on the crystal's structure and ground state.", "The gap in r²SCAN is typically 20 to 30% too narrow, by our tests."], "caution": "Some of these results are doubtful; see the notes after them.", "values": {"refractive_index_at_long_wavelengths": 2.06, "electronic_permittivity": 4.23, "refractive_index_at_589_nm": 2.2, "abbe_number": null, "onset_of_direct_absorption_at_1_per_μm_eV": 2.55, "onset_above_band_gap_eV": 0.09, "onset_of_direct_absorption_at_10_per_μm_eV": 3.13, "direct_absorption_at_589_nm_per_μm": 0, "efficiency_of_an_ideal_solar_cell_0.5_μm_thick_by_direct_absorption_percent": 11.1}, "structure": {"origin_choice": 2, "cell": {"a": 10.643}, "sites": [["Sr", "32e", 0.2411, 0.2411, 0.2411], ["N", "16c", 0, 0, 0], ["F", "16d", 0.5, 0.5, 0.5]], "relaxed_in": "r²SCAN", "starting_structure": "a calculated one from the Open Quantum Materials Database"}, "ground_state": {"method": "r²SCAN", "program": "dft", "energy_above_hull_meV_per_atom": 0, "magnetic_order": "none"}, "notes_on_the_results": {"notes": ["Every transition is moved up by 0.70 eV, which makes the least direct gap 2.46 eV, as in HSE06. That is also its band gap, to within 0.02 eV.", "The transition across r²SCAN's least direct gap, at Γ, is forbidden or nearly so: its Kane energy 2|p|²/m is under 0.01 eV. The first transition at that point whose mean Kane energy is 1 eV or more lies 0.07 eV higher.", "Up to 9 eV, the mean ε₂, smoothed, has peaks of 4.3 at 4.6 eV and 4.3 at 6.3 eV.", "The index rises by 0.2225 from 656 to 486 nm, for an Abbe number of 5.4, which doesn't count, since the crystal absorbs at or near those wavelengths.", "Sunlight (AM1.5G) offers 6.8 mA/cm² above the band gap of 2.45 eV, of which a film 500 nm thick on a mirror, with no reflection at its front, absorbs 5.6. With only the radiative loss of a perfect absorber with that gap, a film's efficiency would be 11.1%."]}, "run_times": {"this_property": ["HSE06 single point with band energies (16 atoms, 3×3×3 k-mesh, bands at 2 k-points): 16 s on 16 vCPUs (AMD EPYC).", "r²SCAN single point with independent-particle optics, 2 runs (16 atoms, 4×4×4 k-mesh): 7 s (1 k-point for the optics, 66 empty bands) and 68 s (100 empty bands) on 4 vCPUs (AMD EPYC).", "Together these used 9.3 vCPU-minutes."]}}